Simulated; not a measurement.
{"formula": "FeIrTe4", "space_group": "P2_1/c", "property": "band gap", "method": {"name": "HSE06, without phonons or spin–orbit coupling", "program": "dft", "known_error": "In our tests HSE06 left no gap in two magnets that are measured to have one of about 1 eV or more."}, "notes": ["The calculation keeps the crystal's symmetry, so it could miss a gap that needs orbitals or charges to order, or atoms to pair.", "The remaining notes are on the crystal's structure and ground state.", "r²SCAN can give a metal moments that are too large, or that the real one lacks, and can choose the wrong order."], "caution": "The crystal's structure or ground state is in some doubt; see the notes after the results.", "structure": {"cell": {"a": 6.576, "b": 6.509, "c": 6.516, "beta": 91.31}, "sites": [["Ir", "2a", 0, 0, 0], ["Fe", "2d", 0.5, 0, 0.5], ["Te", "4e", 0.1277, 0.1301, 0.6337], ["Te", "4e", 0.3708, 0.627, 0.6258]], "relaxed_in": "r²SCAN", "starting_structure": "a guess, made by putting other elements into a structure that a learned potential had relaxed, and scaling its cell"}, "values": {"band_gap_eV": 0.0}, "ground_state": {"method": "r²SCAN", "program": "dft", "energy_above_hull_meV_per_atom": 60, "band_gap_eV": 0.0, "band_gap_with_spin_orbit_eV": 0.0, "magnetic_order": "ferromagnetic", "kind_of_order_is_decided_in_this_method": false}, "notes_on_the_results": {"notes": ["Neither spin has a gap at the Fermi level in HSE06.", "The remaining notes are on the crystal's structure and ground state.", "The magnetic order is undecided, since the lowest states are too close to rank with confidence."]}, "run_times": {"this_property": ["HSE06 single point with band energies, 2 runs (12 atoms, 54 k-points, bands at 11 k-points, spin-polarised): 70 to 89 s each on 16 vCPUs (AMD EPYC).", "PBEsol+U single point, 6 runs (12 atoms, 12 k-points, spin-polarised): 13 to 78 s each on 4 vCPUs (Intel Xeon), summing to 4.3 min.", "PBEsol+U search for the lowest filling of the orbitals (12 atoms, 12 k-points, spin-polarised, light settings): 90 s on 4 vCPUs (Intel Xeon).", "Together these used 66 vCPU-minutes."]}}